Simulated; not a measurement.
{"formula": "AgInGaBi", "space_group": "F-43m", "property": "Bader charges", "method": {"name": "r²SCAN, with Bader's analysis of the density", "program": "our DFT code", "known_error": "In our tests on over 100 crystals, our DFT code's and VASP's mean charges of an element differed by 0.01 e in the median, and by about 0.3 e at most, in perchlorates, where our DFT code's match a calculation with all the electrons."}, "notes": ["A Bader charge is not an oxidation state: in a salt it's usually smaller, and in an alloy it also counts how the atoms share the space.", "Our own script averages the atoms' charges, and gives any maximum of the density on a bond between two like atoms of a non-metal or metalloid to those atoms.", "Electrons between the atoms, as in an electride, count as an atom's unless the density has a maximum there.", "The values leave out spin–orbit coupling."], "values": {"mean_charges_e": {"Ag": -0.15, "In": 0.24, "Ga": -0.01, "Bi": -0.08}, "mean_basin_volumes_Å3": {"Ag": 21.9, "In": 23.8, "Ga": 21.1, "Bi": 28.8}}, "structure": {"cell": {"a": 7.257}, "sites": [["Ag", "4a", 0, 0, 0], ["In", "4c", 0.25, 0.25, 0.25], ["Ga", "4b", 0.5, 0.5, 0.5], ["Bi", "4d", 0.75, 0.75, 0.75]], "relaxed_in": "r²SCAN", "starting_structure": "a calculated one from the Alexandria database"}, "ground_state": {"method": "r²SCAN", "program": "our DFT code", "energy_above_hull_meV_per_atom": 209, "magnetic_order": "none"}, "run_times": {"this_property": ["Our DFT code, r²SCAN single point with Bader charges (4 atoms, 13×13×13 k-mesh): 7 s on 4 vCPUs (AMD EPYC)."]}}